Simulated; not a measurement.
{"formula": "Ga2IrO6", "space_group": "Pnnm", "property": "dielectric response", "method": {"name": "PBEsol+U (U = 2.5 eV on Ir) perturbation theory, at 0 K", "program": "dft", "known_error": "In our tests of PBEsol on magnetic insulators, nearly all with a U, the electronic permittivity was typically 17% above the measured one (17 crystals, whose mean errors ran from 5 to 40%), and the static one typically 15% off, mostly too high, and at worst by about 43% (19, many measured at room temperature), but no tested crystal had a moment on a 4d or 5d metal."}, "notes": ["HSE06, or a U, can also open a gap in a crystal that is really a metal, and an insulator's response then doesn't apply to it.", "The remaining notes are on the crystal's structure and ground state.", "Without a U, r²SCAN can turn an insulating oxide or halide with moments into a metal.", "The magnetic orders were compared without spin–orbit coupling, which is strong on Ir, and can change which is lowest.", "r²SCAN can give a metal moments that are too large, or that the real one lacks, and can choose the wrong order."], "caution": "Some of these results are doubtful; see the notes after them.", "structure": {"cell": {"a": 4.509, "b": 5.14, "c": 8.326}, "sites": [["Ga", "4e", 0, 0, 0.1891], ["Ir", "2c", 0, 0.5, 0], ["O", "4g", 0.2026, 0.1684, 0], ["O", "8h", 0.231, 0.666, 0.1639]], "relaxed_in": "r²SCAN", "starting_structure": "a calculated one from the Alexandria database"}, "values": {"static_permittivity": null, "electronic_permittivity": null, "ionic_permittivity": null, "refractive_index": null, "principal_refractive_indices": null, "birefringence": null, "reflectance_below_the_gap": null, "electronic_polarisability_Å3_per_formula_unit": null, "static_permittivity_tensor": null, "electronic_permittivity_tensor": null, "born_charges_e": null, "infrared_active_frequencies_cm-1": null, "permittivity_that_each_adds": null, "other_optical_frequencies_cm-1": null, "highest_polar_longitudinal_frequency_cm-1": null}, "ground_state": {"method": "r²SCAN", "program": "dft", "energy_above_hull_meV_per_atom": 118, "magnetic_order": "antiferromagnetic"}, "notes_on_the_results": {"notes": ["No permittivity is given. In r²SCAN the gap is under 0.3 eV, so the crystal was relaxed again in PBEsol+U, with a U of 2.5 eV on Ir. These results are for that crystal, and the structure that is given is the one from which it began. The new cell is 0.5% larger. In PBEsol+U the crystal has no gap, so it screens a steady field completely.", "The crystal has no gap in r²SCAN, and a separate run found one of 0.65 eV in HSE06. That gap is without spin–orbit coupling, which could narrow or close it."]}, "run_times": {"this_property": ["PBEsol+U single point, 7 runs (36 atoms, 36 k-points, spin-polarised): 12 to 26 s each on 16 vCPUs (AMD EPYC), summing to 1.9 min.", "PBEsol+U search for the lowest filling of the orbitals (36 atoms, 8 k-points, spin-polarised, light settings): 2.5 min on 4 vCPUs (AMD EPYC).", "PBEsol+U relaxation, 2 runs (36 atoms, spin-polarised): 54 s (96 k-points, 7 steps) and 62 s (216 k-points, 2 steps) on 16 vCPUs (AMD EPYC).", "PBEsol+U single point with band energies, 3 runs (36 atoms, 216 k-points, spin-polarised): from 35 s (bands at 11 k-points) to 96 s (bands at 166 k-points) on 16 vCPUs (AMD EPYC), summing to 2.9 min.", "Together these used 2.0 vCPU-hours."]}}